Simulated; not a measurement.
{"defect": "a vacancy of O", "place": "0.1 Å into the Si₀.₅Ge₀.₅ from interface 2, strained Si₀.₅Ge₀.₅(001) under SiO₂", "stack": "SiO₂ on strained Si₀.₅Ge₀.₅(001)", "series": ["the O vacancy in a stack of SiO₂ on strained Si₀.₅Ge₀.₅(001), by its depth at interface 2, strained Si₀.₅Ge₀.₅(001) under SiO₂"], "model": "The clean cell has 208 atoms and is 10.9 × 10.9 Å in the plane. It repeats 18 Å of Si₀.₅Ge₀.₅ and 12 Å of amorphous SiO₂, with no vacuum. In the plane the Si₀.₅Ge₀.₅ has r²SCAN's lattice constant of Si (a = 5.444 Å). The alloy is ordered, but its atoms that bond to the film's anions are all Si, and so are those that bear H. Its band edges are those of a 16-atom cell, which in r²SCAN lay within 0.06 eV (about 10% of the gap) of the mean of six random 64-atom ones. The film is one small, fully bonded network of about 2.2 g/cm³, which stands in for the glass. The channel's atoms with one, two and three bonds to O number 2, 5 and 2 at interface 1, and 2, 5 and 0 at interface 2. The cell has the bonds of a model of SiO₂ on Si(001). That is one of 48 networks that were annealed by switching bonds under a model of springs, with six H atoms on chosen sorts of site. The learned potential PET-MAD relaxed the lowest, and r²SCAN chose among eight for a low energy, a clean gap, a small field in the channel and a usual density. The cell was aged until 47 anneals and pushes with PET-MAD proposed nothing that r²SCAN put 0.01 eV lower. r²SCAN then relaxed its atoms and its period. A real interface has many local structures, and this is only one. The disorder of so small a cell leaves a built-in field of about 0.5 V/nm in the film, in HSE06, which shifts its levels with depth.", "method": "Plane-wave PAW DFT in our DFT code, with waves that fade out about a cutoff of 510 eV and end at 561, the one k-point (¼, ¼, ¼) and 0.01 eV of Gaussian smearing. The meta-GGA r²SCAN and the screened hybrid HSE06 each relaxed all the atoms, at a fixed lattice. The learned potential PET-MAD, which knows no charge, relaxed 44 starts near this site and proposed 12 forms. Rough neutral single points, and then the relaxed states' orbitals, suggested which charges could be stable with the Fermi level between about -1.6 and 2.5 eV on HSE06's scale below. No charge past ±4 was tried, nor past ±2 in a cell that differs from the clean one only by an O atom or an added H. r²SCAN relaxed the likeliest forms, and some that were built by rule, with the charge +2, +1 or 0. In each charge that it held, it also relaxed any new form among the lowest two that another learned potential found from those forms and 32 or more distortions. That search had two rounds, whose starts and forms are counted together, repeats included. The second had more and other distortions, and handed up to twice as many forms to r²SCAN. HSE06 relaxed the lowest of them and further starts, with the charge 0. Each charge's lowest state was then solved again, in every functional, with a free spin and a search for lower electronic states. A charge counts only if it stays at the defect. Its periodic images are removed by this study's own solution of Komsa and Pasquarello's model, with a Gaussian charge and a fitted dipole between layers of calculated permittivity, lined up at the far atoms. As a check, HSE06 relaxed each state again in a cell of twice the area, without that search. A layer's band edges are calculated apart, in the same functional on a k-mesh, and lined up by the potential at its inner atoms. They are the bulk material's, and lack a thin layer's confinement, though a monolayer's are those of the lone sheet. A crystal's have r²SCAN's shift from spin–orbit coupling, which nothing else has, and a glass's lie in the tails of its bands. No energy has vibrations or temperature.", "known_errors": "Against 10 measured levels of dangling bonds at Si and SiC under SiO₂, HSE06 was 0.58 eV off on average (28% of the gap). That failed our check, as it did no better between like cases than predicting no change. On Si its +1/0 levels were on average 0.31 eV too low (28%), and its 0/−1 levels 0.13 eV too high (12%). On SiC those of a C adatom over a second-layer C, which may not be the measured centre, were 2.01 eV too high (62%). Against 46 measured levels of main-group defects in bulk crystals, placed in the middle of such stacks' channels, HSE06 gave a value for 43, and was 0.13 eV off on average (7% of the gap). That missed our marks, but beat predicting no change between like cases. Against 24 measured levels of transition metals placed likewise, HSE06 was 0.18 eV off on average (13% of the gap). That passed our check. Against 9 measured levels in insulators, which are less surely assigned, HSE06 gave a value for 7, and was 0.54 eV off on average (8% of the insulator's calculated gap), mostly too low. That missed our marks, but beat predicting no change between like cases. Against 36 measured valence offsets at insulators, HSE06 was 0.73 eV off on average (36% of their size), mostly too low. That missed our marks, but beat predicting no change between like cases. HSE06's isotropic hyperfine couplings were a median of 22% from 9 measured ones. That missed our marks, but beat predicting no change between like cases. This stack's HSE06 barrier for electrons from Si₀.₅Ge₀.₅ into amorphous SiO₂, as a mean over its interfaces, is 0.70 eV (23%) under one laboratory's measurement. A 4×4 k-mesh moved r²SCAN's formation energies of seven defects by up to 0.03 eV (about 1%) in a stack on Si that is 12 Å wide, and a Si vacancy's by 0.18 eV (about 5%) in one of 11 Å. The search for forms had one round unless the method says two, and it can miss a lower one, above all in a glass. After one round, a harder search put some charge over 0.1 eV lower in r²SCAN in 18 of 70 random defects, by 0.55 eV on average (19% of those formation energies) and up to 1.3. After two, a third round did so in 8 of 50 others, by 0.47 eV on average (23% of those formation energies) and up to 1.0. A state with fewer than two unpaired electrons had our DFT code's light search for lower electronic states, and its standard one lowered none of 180 such states. In 139 defects, VASP's r²SCAN levels on the same structures differed by 0.02 eV on average (0.8% of the first layer's HSE06 gap).", "notes": ["Other charges were tried only in r²SCAN, which gave none that HSE06 took up. This cell can't show a shallow level."], "conventions": "Edges, levels and orbitals count from each functional's own valence edge of Si₀.₅Ge₀.₅, where that layer comes nearest to the defect. A formation energy has the Fermi level there, and exchanges atoms with O₂ molecules. Atoms keep their numbers in the clean stack. The near atoms' places count from the defect's centre, with z across the layers. Each is at its periodic image nearest that, so a bond may cross the cell's edge. An IAO charge is an atom's charge in our DFT code's intrinsic atomic orbitals.", "the_site_in_the_clean_stack_in_HSE06": {"atoms": [{"atom": "O205", "bonds_angstrom": ["Si 1.650", "Si 1.652"], "bond_angles_degrees": [146.8], "iao_charge": -0.88}], "distances_between_its_neighbours_angstrom": [3.16]}, "band_edges_eV": {"HSE06": {"Si₀.₅Ge₀.₅": {"valence": 0.0, "conduction": 0.74}, "amorphous SiO₂": {"valence": -4.67, "conduction": 2.8}}, "HISS": {"Si₀.₅Ge₀.₅": {"valence": 0.0, "conduction": 0.98}, "amorphous SiO₂": {"valence": -5.21, "conduction": 3.33}}, "TASK": {"Si₀.₅Ge₀.₅": {"valence": 0.0, "conduction": 0.72}, "amorphous SiO₂": {"valence": -4.43, "conduction": 4.07}}, "r²SCAN": {"Si₀.₅Ge₀.₅": {"valence": 0.0, "conduction": 0.42}, "amorphous SiO₂": {"valence": -4.04, "conduction": 2.32}}, "G₀W₀ from HSE06, in the bulk crystal, on HSE06's scale, with no like correction to the defect's levels": {"known_error": "G₀W₀'s edges aren't shown to be better than the hybrids'. It has no vertex terms or vibrations, its gap of Si is 1.41 eV, or 26% over the 1.12 measured at room temperature, and a start from r²SCAN made seven crystals' gaps 6 to 15% narrower.", "Si₀.₅Ge₀.₅": {"valence": -0.55, "conduction": 0.43}}}, "lowest held charges as the Fermi level rises through the gap of Si₀.₅Ge₀.₅": {"HSE06": ["0"], "HISS": ["0"], "TASK": ["0"], "r²SCAN": ["0"]}, "charge_states": [{"charge": "0", "formation_energy_eV": {"HSE06": 5.25, "HISS": 5.68, "r²SCAN": 5.39}, "in_HSE06": {"net_spin_moment_mu_B": 0, "atoms": [{"atom": "Si3", "bonds_angstrom": {"O160": 1.679, "Ge11": 2.398, "Si12": 2.406}, "bond_angles_degrees": [103.4, 106.0, 111.9], "iao_charge": 0.57, "iao_charge_in_the_clean_stack": 1.09}, {"atom": "Si4", "bonds_angstrom": {"O161": 1.667, "Si10": 2.385, "Ge15": 2.427}, "bond_angles_degrees": [104.6, 106.9, 108.8], "iao_charge": 0.58, "iao_charge_in_the_clean_stack": 1.1}], "distances_across_the_defect_angstrom": {"Si3–Si4": 2.72}, "largest_move_of_a_host_atom_angstrom": {"within 5 Å": 0.24, "beyond": 0.15}, "included_correction_for_periodic_images_eV": 0.0, "near_atoms_angstrom": {"Si4": [0.92, 0.97, 0.46], "Si3": [-1.01, -0.94, 0.42], "O161": [1.58, 1.78, -0.84], "O160": [-1.89, -1.54, -0.88], "O151": [-0.16, 0.07, -3.07], "Si12": [-0.03, -2.7, 1.73], "Si10": [-0.07, 2.63, 1.86], "Ge11": [-2.68, 0.07, 1.81], "Ge15": [2.72, 0.04, 1.79], "O167": [2.0, -1.51, -2.63], "Ge20": [1.36, -1.4, 3.22], "O154": [-2.47, 2.87, -0.28], "O175": [2.39, -2.92, -0.45], "O199": [-2.34, 1.61, -2.6], "Si19": [-1.39, 1.37, 3.33], "Si130": [1.13, -0.66, -3.72], "Si112": [-1.25, 1.12, -3.7]}}, "change of HSE06's formation energy in a cell of twice the area, eV": 0.02}], "to_add_to_HSE06's_formation_energies_eV": {"with O from amorphous SiO₂ that is in equilibrium with the element Si": -4.29}, "charges_tried_and_not_held": {"r²SCAN": {"+2": "a hole lay in the stack's own filled states, wholly or in part", "+1": "a hole lay in the stack's own filled states, wholly or in part"}}, "agreement_of_the_functionals": {"formation_energies_of_one_sign": "1 of 1"}, "run_times": ["r²SCAN relaxation in our DFT code, 7 runs (207 to 208 atoms): 57 to 676 s each on 16 vCPUs (AMD EPYC, Intel Xeon).", "search of the defect's forms with the learned potential PET-MAD, 2 runs (207 atoms): 204 to 273 s each on 16 vCPUs (AMD EPYC, Intel Xeon).", "r²SCAN single point with a search for lower states in our DFT code, 2 runs (207 to 208 atoms): 113 to 227 s each on 16 vCPUs (AMD EPYC, Intel Xeon).", "r²SCAN rough single points on the proposed forms in our DFT code, 4 runs (207 atoms): 48 to 184 s each on 16 vCPUs (AMD EPYC 9755, Intel Xeon).", "relaxations with a learned potential, and not DFT, 2 runs (207 atoms): 4 to 7 s each on one shared H100.", "HSE06 relaxation in our DFT code, 2 runs (207 to 208 atoms): 292 to 797 s each on 16 vCPUs (AMD EPYC, Intel Xeon).", "HSE06 single point with a search for lower states in our DFT code (208 atoms): 31 s on one H200.", "HSE06 single point with a search for lower states in our DFT code (207 atoms): 2,290 s on 32 vCPUs (Intel Xeon).", "HISS single point with a search for lower states in our DFT code, 2 runs (207 to 208 atoms): 48 to 64 s each on one H100.", "TASK single point with a search for lower states in our DFT code (207 atoms): 11 s on one H100.", "TASK single point with a search for lower states in our DFT code (208 atoms): 99 s on 16 vCPUs (AMD EPYC).", "HSE06 relaxation in our DFT code (416 atoms): 37 s on one H200.", "HSE06 relaxation in our DFT code (415 atoms): 37 s on one H100."]}